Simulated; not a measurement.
{"formula": "Sc3AlTe6", "space_group": "Cmc2_1", "property": "band gap", "method": {"name": "HSE06, without phonons or spin–orbit coupling, but for the values that name the coupling", "program": "dft", "known_error": "In our tests on 150 semiconductors to which it gave 1 to 4 eV, HSE06 missed the measured gap by 0.3 eV on average, and was up to about 1 eV too narrow in ionic ones."}, "notes": ["The change that spin–orbit coupling makes to the gap is from HSE06 made self-consistent with it.", "In our tests on 16 gaps under 4 eV, HSE06 with the coupling was 0.2 eV narrower than measured on average, and it can be 1 eV narrower in an ionic crystal.", "Coordinates of k are in the reciprocal axes of the conventional cell."], "structure": {"cell": {"a": 11.592, "b": 14.324, "c": 6.958}, "sites": [["Sc", "4a", 0, 0.0934, 0], ["Sc", "8b", 0.1811, 0.4038, 0.1081], ["Al", "4a", 0, 0.2921, 0.6408], ["Te", "4a", 0, 0.2798, 0.2681], ["Te", "4a", 0, 0.4605, 0.7932], ["Te", "8b", 0.1644, 0.0384, 0.3017], ["Te", "8b", 0.1728, 0.2245, 0.8347]], "relaxed_in": "r²SCAN+rVV10", "starting_structure": "a calculated one from the Alexandria database"}, "values": {"band_gap_eV": 1.37, "gap_type": "direct", "valence_top_at": "zone-boundary point k = (0, 1, 0)", "conduction_bottom_at": "zone-boundary point k = (0, 1, 0)", "least_direct_gap_eV": 1.37, "band_gap_with_spin_orbit_eV": 1.27, "least_direct_gap_with_spin_orbit_eV": 1.27}, "ground_state": {"method": "r²SCAN+rVV10", "program": "dft", "energy_above_hull_meV_per_atom": 104, "band_gap_eV": 0.91, "band_gap_with_spin_orbit_eV": 0.84, "magnetic_order": "none"}, "run_times": {"this_property": ["HSE06 single point with band energies (20 atoms, 36 k-points, bands at 7 k-points): 2.0 min on 32 vCPUs (Intel Xeon).", "HSE06 single point (20 atoms, 8 k-points): 66 s on 16 vCPUs (Intel Xeon).", "HSE06+SOC single point (20 atoms, 8 k-points): 2.3 min on 32 vCPUs (Intel Xeon).", "Together these used 2.6 vCPU-hours."]}}